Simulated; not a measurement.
{"formula": "KNd(SO4)2", "space_group": "P-1", "property": "effective masses", "method": {"name": "r²SCAN without spin–orbit coupling or phonons, as the bare bands' conductivity masses, averaged over each edge's carriers at 300 K", "program": "Our DFT code and BoltzTraP2 26.3.1"}, "notes": ["A carrier's mass is the harmonic mean over directions.", "The distance to the next band is the least at one k-point, among the states within 0.1 eV of the edge.", "Real 4f levels, which are left out, can lie within the gap, and then take the place of a band edge.", "Values are capped at 50 mₑ. A heavier mass is only rough, and the interpolation's noise can make it far too light.", "Coordinates of k are in the reciprocal axes of the conventional cell.", "The remaining notes are on the crystal's structure and ground state.", "Nd is calculated as trivalent, with its 4f electrons held in the core, so their moment and levels are left out. Its PAW file is pslibrary's, regenerated with an added f projector that was set by agreement with VASP.", "The gap in r²SCAN is usually too narrow, but the 4f levels that are left out, above all Pr's and Tb's, can really lie inside a wide gap, and make the real one narrower still."], "caution": "Some of these results are doubtful; see the notes after them.", "values": {"electron_mass_mₑ": 5.2, "electron_masses_by_direction_mₑ": {"at 3° from [10−1]": 2.0, "at 23° from [101]": 16, "at 2° from b": "over 50"}, "electron_density_of_states_mass_mₑ": 11, "effective_density_of_conduction_states_at_300_K_per_cm3": 9.4e+20, "conduction_bottom_at": "near k = (0.16, 0.11, −0.35)", "distance_to_the_next_conduction_band_eV": 0.12, "hole_mass_mₑ": 13, "hole_masses_by_direction_mₑ": {"at 11° from a": 5.1, "at 14° from [01−1]": 33, "at 4° from [011]": "over 50"}, "hole_density_of_states_mass_mₑ": 12, "effective_density_of_valence_states_at_300_K_per_cm3": 1.1e+21, "valence_top_at": "Γ", "distance_to_the_next_valence_band_eV": 0.03}, "structure": {"cell": {"a": 5.427, "b": 6.955, "c": 8.447, "alpha": 86.06, "beta": 88.56, "gamma": 88.26}, "sites": [["K", "2i", 0.2487, 0.1512, 0.3131], ["Nd", "2i", 0.185, 0.3187, 0.7961], ["S", "2i", 0.2581, 0.6731, 0.4309], ["S", "2i", 0.2788, 0.8014, 0.954], ["O", "2i", 0.037, 0.8061, 0.4248], ["O", "2i", 0.123, 0.6395, 0.9136], ["O", "2i", 0.164, 0.8783, 0.0978], ["O", "2i", 0.2225, 0.5359, 0.3069], ["O", "2i", 0.2758, 0.5773, 0.5904], ["O", "2i", 0.288, 0.9507, 0.8222], ["O", "2i", 0.4673, 0.2737, 0.0136], ["O", "2i", 0.4828, 0.7848, 0.3927]], "relaxed_in": "r²SCAN", "starting_structure": "a calculated one from the Materials Project"}, "ground_state": {"method": "r²SCAN", "program": "our DFT code", "energy_above_hull_meV_per_atom": 5, "magnetic_order_without_4f_moments": "none"}, "notes_on_the_results": {"notes": ["Electrons, whose edge lies at a point near k = (0.16, 0.11, −0.35): 2.01 mₑ at 3° from [10−1], 15.7 at 23° from [101] and 53 at 2° from b, with a harmonic mean of 5.18. Their density-of-states mass, with all bands and valleys, is 11.2 mₑ. At the edge's own wavevector, the next band lies 0.33 eV higher. Among the states within 0.1 eV of the edge, that vertical distance falls to about 0.12 eV.", "Holes, whose edge lies at Γ: 5.12 mₑ at 11° from a, 33.4 at 14° from [01−1] and 130 at 4° from [011], with a harmonic mean of 12.9. Their density-of-states mass, with all bands and valleys, is 12.4 mₑ. At the edge's own wavevector, the next band lies 0.18 eV lower. Among the states within 0.1 eV of the edge, that vertical distance falls to about 0.03 eV.", "The remaining notes are on the crystal's structure and ground state.", "The crystal lies 5 meV per atom above another structure of this formula, a measured one (COD 1540153) in space group P2_1/c."], "on_the_method": {"known_error": "We have no test on bands as narrow as its electrons' and holes', whose masses depend strongly on the functional, and whose real carriers often hop as small polarons."}}, "run_times": {"this_property": ["Our DFT code, r²SCAN single point with band energies, 5 runs (24 atoms, 36 k-points): from 11 s (bands at 82 k-points) to 21 s (bands at 320 k-points) on 16 vCPUs (AMD EPYC), summing to 87 s.", "Our DFT code, r²SCAN single point with band energies (24 atoms, 36 k-points, bands at 2 k-points): 11 s on 4 vCPUs (AMD EPYC).", "BoltzTraP2, band interpolation and Boltzmann transport (24 atoms, 11 bands, 491 irreducible k-points): 8 s on 4 vCPUs (AMD EPYC).", "Together these used 24 vCPU-minutes."]}}